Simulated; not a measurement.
{"formula": "LiYb2F7", "space_group": "Cmm2", "property": "orbital make-up of the electronic states", "method": {"name": "r²SCAN, with Löwdin's projections of the states", "program": "our DFT code", "known_error": "In our tests on 61 crystals, our DFT code and VASP agreed within 0.05 eV on a centre and 1 point on a share nine times in ten, but another choice of orbitals often changes a share by 10 to 60% of itself, and typically moves a centre by 0.1 eV, or by 0.3 for an early metal's d and 0.7 for a metal's p."}, "notes": ["Our DFT code projects the states on free atoms' orbitals, made orthogonal by Löwdin's method, and our own script averages over energy, so counts and shares are approximate.", "A shell's centre is the mean energy of the middle 80% of its filled states, over all its element's atoms, and its marks are the means around their 10% and 90% points. Its count includes its share of the bonds, so a formally empty shell has one too.", "What a shell has below the lowest energy that is counted, as in the 2s bands of N, O and F, is left out, so its count can be short.", "Energies are from the valence-band top, and states are counted down to −12 eV. A shell may have gaps between its marks, so its centre is a mean and needn't be a level. Weight in a distant band can pull a mark far out, and the centre too.", "The shares of the highest filled and the lowest empty state are means over any states that are degenerate with them. Those within 0.3 eV can differ, since a flatter band nearby can outweigh that state.", "The rest of the states lies in shells that aren't named, such as most elements' outer s, or in no orbital, as between the atoms. Most metals' empty p shells aren't projected on, so their neighbours' counts and shares take in part of that weight.", "The d shell of Yb is wide enough to take in part of the neighbours' states, so its weight in the filled states can be too high.", "These states are calculated without spin–orbit coupling, which would split Yb 4f.", "The remaining notes are on the crystal's structure and ground state.", "r²SCAN binds trivalent Yb too weakly, by about 0.6 eV for each Yb atom beyond its usual error, and divalent YbCl₂ by 0.4, in our tests against measurement. It also puts Yb's filled 4f levels too high, which narrows the gap of a compound of divalent Yb or closes it.", "Beside the open 4f shell of trivalent Ce, Eu or Yb, the gap in r²SCAN usually opens at the 4f levels, and was 4 to 8 times too narrow in our tests on five oxides.", "With spin–orbit coupling a gap in r²SCAN is usually too narrow, so it needn't be nearer the real one than the gap without.", "r²SCAN can choose the wrong magnetic order, or give one to a crystal that really has none."], "structure": {"cell": {"a": 6.866, "b": 10.896, "c": 4.281}, "sites": [["Li", "2a", 0, 0, 0], ["Yb", "4e", 0, 0.3068, 0.0047], ["F", "2b", 0, 0.5, 0.0429], ["F", "4e", 0, 0.2976, 0.5052], ["F", "8f", 0.1858, 0.139, 0.9993]], "relaxed_in": "r²SCAN", "starting_structure": "a guess, made by putting other elements into another crystal's structure, and relaxing or resizing it with learned potentials"}, "values": {"filled_shells": {"Yb 5d": {"electrons_per_atom": 0.9, "centre_eV": -3.86, "lower_mark_eV": -4.7, "upper_mark_eV": -2.9}, "Yb 4f": {"electrons_per_atom": 13.0, "centre_eV": -1.19, "lower_mark_eV": -2.5, "upper_mark_eV": -0.2}, "F 2p": {"electrons_per_atom": 5.6, "centre_eV": -3.21, "lower_mark_eV": -4.4, "upper_mark_eV": -2.1}}, "shares_within_0.3_eV_of_the_valence_band_top_percent": {"Yb 4f": 96, "F 2p": 4}, "shares_within_0.3_eV_of_the_conduction_band_bottom_percent": {"Yb 4f": 96, "F 2p": 3, "the rest": 1}, "shares_of_the_highest_filled_state_percent": {"Yb 4f": 90, "F 2p": 10, "the rest": 1}, "shares_of_the_lowest_empty_state_percent": {"Yb 4f": 98, "F 2p": 2}}, "ground_state": {"method": "r²SCAN", "program": "our DFT code", "energy_above_hull_meV_per_atom": 70, "magnetic_order": "antiferromagnetic"}, "run_times": {"this_property": ["Our DFT code, r²SCAN single point with density of states (20 atoms, 72 k-points, 585-point k-mesh for the density of states, spin-polarised): 1.9 min on 16 vCPUs (AMD EPYC)."]}}